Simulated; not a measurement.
{"formula": "CsRb2Pa3S8", "space_group": "Cm", "property": "Bader charges", "method": {"name": "r²SCAN+rVV10, with Bader's analysis of the density", "program": "our DFT code", "known_error": "In our tests on over 100 crystals, our DFT code's and VASP's mean charges of an element differed by 0.01 e in the median, and by about 0.3 e at most, in perchlorates, where our DFT code's match a calculation with all the electrons."}, "notes": ["Sites are numbered by element in the order of the structure's list, and are given only where an element's atoms differ by 0.05 e or more.", "A Bader charge is not an oxidation state: in a salt it's usually smaller, and in an alloy it also counts how the atoms share the space.", "Our own script averages the atoms' charges, and gives any maximum of the density on a bond between two like atoms of a non-metal or metalloid to those atoms.", "Electrons between the atoms, as in an electride, count as an atom's unless the density has a maximum there.", "The values leave out spin–orbit coupling.", "The remaining notes are on the crystal's structure and ground state.", "Few compounds of Pa have been made, so a missing competing phase is likelier than usual.", "A partly filled 5f shell has several states in r²SCAN, and a calculation can end in one that is up to 0.1 eV per atom above the lowest, with another gap and another ranking of the magnetic orders. An order of the 5f electrons can distort a crystal far more here than it really does: in our tests it strained a cubic one by 3.5%.", "r²SCAN+rVV10 can give a metal moments that are too large, or that the real one lacks, and can choose the wrong order."], "caution": "The crystal's structure or ground state is in some doubt; see the notes after the results.", "structure": {"cell": {"a": 14.578, "b": 8.12, "c": 9.018, "beta": 118.08}, "sites": [["Cs", "2a", 0, 0, 0], ["Rb", "2a", 0.2523, 0, 0.816], ["Rb", "2a", 0.6265, 0, 0.9146], ["Pa", "2a", 0.6263, 0, 0.4146], ["Pa", "4b", 0.3767, 0.2497, 0.4142], ["S", "2a", 0.374, 0, 0.6049], ["S", "2a", 0.4082, 0, 0.2307], ["S", "2a", 0.8425, 0, 0.5905], ["S", "2a", 0.8789, 0, 0.2254], ["S", "4b", 0.0835, 0.2656, 0.5878], ["S", "4b", 0.171, 0.268, 0.244]], "relaxed_in": "r²SCAN+rVV10", "starting_structure": "a calculated one from the Alexandria database"}, "values": {"mean_charges_e": {"Cs": 0.82, "Rb": 0.83, "Pa": 2.29, "S": -1.17}, "charges_of_unlike_sites_e": {"S1": -1.16, "S2": -1.22, "S3": -1.2, "S4": -1.14, "S5": -1.17, "S6": -1.15}, "mean_basin_volumes_Å3": {"Cs": 40.6, "Rb": 29.8, "Pa": 20.1, "S": 35.7}}, "ground_state": {"method": "r²SCAN+rVV10", "program": "our DFT code", "energy_above_hull_meV_per_atom": 106, "magnetic_order": "ferrimagnetic", "kind_of_order_is_decided_in_this_method": false}, "notes_on_the_results": {"notes": ["The basins leave out 5% of the cell, where the density is under 0.001 electrons per bohr³.", "The remaining notes are on the crystal's structure and ground state.", "The crystal's relaxation began in space group R3m with 14 atoms in the primitive cell, and didn't keep that symmetry.", "The ground state's moments on protactinium are the spins alone, without the orbital moments that spin–orbit coupling brings. The real moments on protactinium, and their order, may be quite different, or they may vanish.", "The magnetic order is undecided, since the lowest states are too close to rank with confidence.", "The ground state's Fermi level lies about 0.3 eV above a gap of about 1.5 eV, with 2 electrons between them for every 14 atoms. r²SCAN puts the filled 5f levels of protactinium too high and the empty ones too low, which can close a gap, and then makes its magnetic order unreliable."]}, "run_times": {"this_property": ["Our DFT code, r²SCAN+rVV10 single point with Bader charges (28 atoms, 100 k-points, spin-polarised): 4.3 min on 16 vCPUs (AMD EPYC)."]}}